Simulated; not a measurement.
{"formula": "Pd2CuSn", "space_group": "Pmmn", "property": "orbital make-up of the electronic states", "method": {"name": "r²SCAN, with Löwdin's projections of the states", "program": "our DFT code", "known_error": "In our tests on 61 crystals, our DFT code and VASP agreed within 0.05 eV on a centre and 1 point on a share nine times in ten, but another choice of orbitals often changes a share by 10 to 60% of itself, and typically moves a centre by 0.1 eV, or by 0.3 for an early metal's d and 0.7 for a metal's p."}, "notes": ["Our DFT code projects the states on free atoms' orbitals, made orthogonal by Löwdin's method, and our own script averages over energy, so counts and shares are approximate.", "A shell's centre is the mean energy of the middle 80% of its filled states, over all its element's atoms, and its marks are the means around their 10% and 90% points. Its count includes its share of the bonds, so a formally empty shell has one too.", "Energies are from the Fermi level, and states are counted down to −12 eV, or −17 for Sn 5s and Sn 5p. A shell may have gaps between its marks, so its centre is a mean and needn't be a level. Weight in a distant band can pull a mark far out, and the centre too.", "Densities of states are of both spins, and are converged to about 5%, except beside narrow peaks and in dips. Those at the Fermi level are averaged over about 0.1 eV, so beside a steep edge they take in its tail.", "The rest of the states lies in shells that aren't named, such as most elements' outer s, or in no orbital, as between the atoms. Most metals' empty p shells aren't projected on, so their neighbours' counts and shares take in part of that weight.", "These states are calculated without spin–orbit coupling, which would split Sn 5p."], "structure": {"origin_choice": 2, "cell": {"a": 4.576, "b": 5.754, "c": 4.663}, "sites": [["Pd", "4e", 0.25, 0.0003, 0.2055], ["Cu", "2a", 0.25, 0.25, 0.7099], ["Sn", "2b", 0.25, 0.75, 0.7037]], "relaxed_in": "r²SCAN", "starting_structure": "a calculated one from the Alexandria database"}, "values": {"filled_shells": {"Pd 4d": {"electrons_per_atom": 9.4, "centre_eV": -3.44, "lower_mark_eV": -5.3, "upper_mark_eV": -1.7}, "Cu 3d": {"electrons_per_atom": 9.8, "centre_eV": -2.7, "lower_mark_eV": -4.2, "upper_mark_eV": -1.7}, "Sn 5s": {"electrons_per_atom": 1.4, "centre_eV": -8.44, "lower_mark_eV": -10.0, "upper_mark_eV": -2.4}, "Sn 5p": {"electrons_per_atom": 2.8, "centre_eV": -4.14, "lower_mark_eV": -6.4, "upper_mark_eV": -0.7}}, "states_at_the_fermi_level_per_eV_per_atom": 0.39, "mean_states_per_eV_per_atom_in_ranges_from_the_fermi_level": {"−1.5 to 0 eV": 0.4, "−0.3 to 0 eV": 0.34, "0 to 0.3 eV": 0.39, "0 to 1.5 eV": 0.32}, "shares_at_the_fermi_level_percent": {"Pd 4d": 39, "Sn 5p": 33, "Cu 3d": 7, "Sn 5s": 5, "the rest": 16}, "states_at_the_fermi_level_per_eV_per_atom_of_its_element": {"Pd 4d": 0.31, "Cu 3d": 0.11, "Sn 5s": 0.075, "Sn 5p": 0.52}}, "ground_state": {"method": "r²SCAN", "program": "our DFT code", "energy_above_hull_meV_per_atom": 10, "magnetic_order": "none"}, "notes_on_the_results": {"notes": ["Within 1.5 eV of the Fermi level the density of states, per eV and atom and averaged over about 0.1 eV, is highest (0.83) at the lower end of that range. Within 1.5 eV of the Fermi level it is lowest (0.25) at the upper end of that range."]}, "run_times": {"this_property": ["Our DFT code, r²SCAN single point with density of states (8 atoms, 384 k-points, 2,352-point k-mesh for the density of states): 54 s on 16 vCPUs (Intel Xeon)."]}}